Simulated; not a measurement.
{"formula": "Rb3P6N11", "space_group": "P4_132", "property": "dielectric response", "method": {"name": "r²SCAN perturbation theory, at 0 K", "program": "dft", "known_error": "In our tests against measurements, in r²SCAN, electronic permittivities of main-group and closed-shell compounds were typically 4% too high (65 crystals), and static ones under 20 were 4% off (85, mostly measured at room temperature)."}, "notes": ["The indices and the reflectance, at normal incidence, hold well below the gap and above the vibrations, and the polarisability is by Clausius and Mossotti's relation.", "Tensors have x along a and y in the plane of a and b, and a Born tensor is that of the atom at its site's listed position, with a row for each direction of the field. An element's sites are numbered in the structure's order.", "The listed frequencies are harmonic, at Γ and transverse, with each degenerate set given once. Stability away from Γ wasn't calculated.", "The remaining notes are on the crystal's structure and ground state.", "The gap in r²SCAN is typically 20 to 30% too narrow, by our tests."], "structure": {"cell": {"a": 10.525}, "sites": [["Rb", "4a", 0.375, 0.375, 0.375], ["Rb", "8c", 0.7619, 0.7619, 0.7619], ["P", "24e", 0.0405, 0.8206, 0.5475], ["N", "8c", 0.1994, 0.1994, 0.1994], ["N", "12d", 0.125, 0.1914, 0.4414], ["N", "24e", 0.0109, 0.3466, 0.2767]], "relaxed_in": "r²SCAN", "starting_structure": "a calculated one from the Materials Project"}, "values": {"static_permittivity": 7.69, "electronic_permittivity": 3.32, "ionic_permittivity": 4.36, "refractive_index": 1.82, "principal_refractive_indices": [1.823, 1.823, 1.823], "birefringence": 0.0, "reflectance_below_the_gap": 0.085, "electronic_polarisability_Å3_per_formula_unit": 30.4, "static_permittivity_tensor": [[7.69, 0, 0], [0, 7.69, 0], [0, 0, 7.69]], "electronic_permittivity_tensor": [[3.32, 0, 0], [0, 3.32, 0], [0, 0, 3.32]], "born_charges_e": [{"site": "Rb1", "mean": 1.3, "tensor": [[1.3, 0.26, 0.26], [0.26, 1.3, 0.26], [0.26, 0.26, 1.3]]}, {"site": "Rb2", "mean": 1.27, "tensor": [[1.27, -0.04, -0.1], [-0.1, 1.27, -0.04], [-0.04, -0.1, 1.27]]}, {"site": "P", "mean": 3.6, "tensor": [[4.47, -0.25, 0.77], [0.02, 3.18, 0.14], [1.06, -0.34, 3.16]]}, {"site": "N1", "mean": -2.5, "tensor": [[-2.5, 0.84, 0.45], [0.45, -2.5, 0.84], [0.84, 0.45, -2.5]]}, {"site": "N2", "mean": -2.14, "tensor": [[-1.6, 0.35, -0.35], [0.24, -2.41, 0.52], [-0.24, 0.52, -2.41]]}, {"site": "N3", "mean": -2.34, "tensor": [[-1.57, 0.64, -0.07], [0.42, -3.56, 0.94], [0.22, 0.87, -1.89]]}], "infrared_active_frequencies_cm-1": [50, 63, 76, 93, 113, 141, 167, 228, 316, 334, 360, 370, 407, 430, 446, 471, 528, 556, 590, 732, 764, 798, 857, 884, 913, 1003, 1061, 1113, 1193, 1238], "permittivity_that_each_adds": [0.77, 0.19, 0.51, 0.0, 0.93, 0.02, 0.0, 0.01, 0.02, 0.0, 0.05, 0.11, 0.02, 0.01, 0.0, 0.05, 0.24, 0.18, 0.0, 0.0, 0.21, 0.0, 0.14, 0.28, 0.01, 0.15, 0.05, 0.33, 0.01, 0.03], "other_optical_frequencies_cm-1": [45, 46, 55, 72, 75, 77, 80, 95, 98, 101, 113, 144, 144, 191, 217, 218, 232, 261, 266, 269, 300, 302, 341, 345, 364, 366, 381, 400, 414, 414, 445, 462, 464, 471, 502, 504, 506, 517, 565, 568, 572, 579, 637, 705, 706, 751, 786, 817, 821, 822, 836, 865, 869, 876, 882, 888, 918, 923, 935, 991, 1005, 1059, 1110, 1117, 1198, 1213, 1217, 1229, 1264], "highest_polar_longitudinal_frequency_cm-1": 1257}, "ground_state": {"method": "r²SCAN", "program": "dft", "energy_above_hull_meV_per_atom": 0, "magnetic_order": "none"}, "notes_on_the_results": {"notes": ["Of the 4.36 that the ions add to the mean permittivity, 0.93 comes from the vibration at 113 cm⁻¹ (kinetic energy 64% Rb, 19% P and 17% N), 0.77 from that at 50 cm⁻¹ (93% Rb) and 0.51 from that at 76 cm⁻¹ (96% Rb). The polar vibrations' mean frequency, weighted by what each adds and taken over inverse squares, is 91 cm⁻¹.", "The lowest optical vibration's kinetic energy is 100% Rb, and the highest one's 77% N and 23% P.", "The structure's symmetry forbids piezoelectricity."]}, "run_times": {"this_property": ["r²SCAN DFPT Γ-point phonons, permittivity and Born charges with their ground state (80 atoms, 3×3×3 k-mesh, further k-points of its own for the field's response): 9.4 min on 16 vCPUs (Intel Xeon)."]}}